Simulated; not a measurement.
{"formula": "Na4MgH6", "space_group": "Cc", "property": "spin–orbit splittings at the band edges", "method": {"name": "r²SCAN with spin–orbit coupling", "program": "dft", "known_error": "In our tests on 11 semiconductors with no atom heavier than tellurium, r²SCAN's split-off energies were typically 5% under the measured ones (in Carrier and Wei, arXiv:cond-mat/0403409), while its gaps are usually too narrow, and its spin splittings have had only one test against measurement (Sakano et al., arXiv:1205.3005)."}, "notes": ["The bands, and so the gap, were made self-consistent with spin–orbit coupling, with no atom moved.", "Coordinates of k are in the reciprocal axes of the conventional cell.", "The remaining notes are on the crystal's structure and ground state.", "The gap in r²SCAN is typically 20 to 30% too narrow, by our tests."], "values": {"r²SCAN_gap_without_the_coupling_eV": 3.77, "r²SCAN_gap_with_the_coupling_eV": 3.77, "valence_top_at": "near k = (0.62, 0.46, −0.5)", "conduction_bottom_at": "near k = (0.36, 0.45, −0.27)", "valence_spin_splitting_meV": 0, "conduction_spin_splitting_meV": 0}, "structure": {"cell": {"a": 9.733, "b": 5.818, "c": 11.854, "beta": 108.28}, "sites": [["Na", "4a", 0, 0.171, 0], ["Na", "4a", 0.1041, 0.2528, 0.2784], ["Na", "4a", 0.3078, 0.1944, 0.8515], ["Na", "4a", 0.3926, 0.2659, 0.1728], ["Mg", "4a", 0.16, 0.3331, 0.576], ["H", "4a", 0.0322, 0.4826, 0.124], ["H", "4a", 0.0517, 0.1816, 0.438], ["H", "4a", 0.1103, 0.0711, 0.6684], ["H", "4a", 0.2194, 0.3893, 0.9878], ["H", "4a", 0.345, 0.344, 0.6858], ["H", "4a", 0.3469, 0.1845, 0.3409]], "relaxed_in": "r²SCAN", "starting_structure": "a calculated one from the Alexandria database"}, "ground_state": {"method": "r²SCAN", "program": "dft", "energy_above_hull_meV_per_atom": 65, "magnetic_order": "none"}, "notes_on_the_results": {"notes": ["Without the coupling, neither edge is a threefold level that lies clear of the other bands, so no split-off energy is given.", "Spins at the valence edge: the band's two branches lie within 1 meV of each other. The edge lies 0.096 Å⁻¹ from the zone-boundary point k = (0.5, 0.5, −0.5), where time reversal makes them meet, and 1.1 meV higher than the band there. That is more than the splitting, so the edge has been moved by something else, and no linear coefficient describes it.", "Spins at the conduction edge: the band's two branches lie within 1 meV of each other. The edge lies 0.144 Å⁻¹ from the zone-boundary point k = (0.5, 0.5, −0.5), where time reversal makes them meet, and 8.6 meV lower than the band there. That is more than the splitting, so the edge has been moved by something else, and no linear coefficient describes it."]}, "run_times": {"this_property": ["r²SCAN+SOC single point with band energies (22 atoms, 32 k-points, with a search for the band edges over many further k-points): 43 s on 16 vCPUs (Intel Xeon)."]}}